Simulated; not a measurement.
{"formula": "LiLa2TcO6", "space_group": "P2_1/c", "property": "a calculation that gave no result", "of": {"calculation": "magnetocrystalline anisotropy", "settings": {"functional": "r2SCAN", "self-consistent": false}}, "method": {"name": "magnetocrystalline anisotropy, for the crystal as relaxed in r²SCAN", "program": "dft"}, "notes": ["The remaining notes are on the crystal's structure and ground state.", "r²SCAN can choose the wrong magnetic order, or give one to a crystal that really has none."], "caution": "The crystal's structure or ground state is in some doubt; see the notes after the results.", "structure": {"cell": {"a": 5.582, "b": 5.697, "c": 9.522, "beta": 125.11}, "sites": [["Li", "2a", 0, 0, 0], ["La", "4e", 0.2347, 0.0492, 0.7469], ["Tc", "2d", 0.5, 0, 0.5], ["O", "4e", 0.1668, 0.1992, 0.4541], ["O", "4e", 0.2648, 0.7217, 0.4566], ["O", "4e", 0.3406, 0.0201, 0.2586]], "relaxed_in": "r²SCAN", "starting_structure": "a calculated one from the Alexandria database"}, "ground_state": {"method": "r²SCAN", "program": "dft", "energy_above_hull_meV_per_atom": 0, "magnetic_order": "ferromagnetic"}, "notes_on_the_results": {"notes": ["The anisotropy is not settled, since second variation couldn't be solved, and self-consistent runs alone aren't made for an order of so low a symmetry. The finest k-mesh has 75 points, with a smearing of 0.05 eV.", "The remaining notes are on the crystal's structure and ground state.", "Without a U, the gap in r²SCAN of a compound with moments on an open d shell can be several times too narrow."]}, "run_times": {"this_calculation": ["r²SCAN single point with force-theorem magnetic anisotropy, stopped by an error (20 atoms, 75 k-points, spin-polarised): 64 s on 16 vCPUs (Intel Xeon).", "r²SCAN single point (20 atoms, 75 k-points, spin-polarised): 22 s on 16 vCPUs (Intel Xeon).", "pymatgen, Ewald sums of magnetic dipoles: 1 s on 4 vCPUs (Intel Xeon).", "Together these used 23 vCPU-minutes."]}}